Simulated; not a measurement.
{"formula": "Hf2Ti3Sn", "space_group": "Fmmm", "property": "magnetic ground state among collinear orders", "method": {"name": "r²SCAN", "program": "dft", "known_error": "On metals with no moment on V to Ni or in an f shell in our tests, it told rightly whether a magnet has a net moment or is an antiferromagnet in 4 of 7, gave moments to 7 of 18 that have no magnetic order, and made weak magnets' moments several times too large. Its competing phases and elements may have used any of our builds. Put on one zero, their energies agreed within 0.13 meV per atom in nine of ten, but about one magnetic run in fifty ended in another state."}, "notes": ["The moments are spins alone, and a site's is that within a sphere whose radius is about 0.4 of its atom's shortest bond.", "A label such as Ti1 counts that element's sites, in the structure's order.", "The values with spin–orbit coupling rest on a further run, with no atom moved and the spins started along c. All the others leave it out."], "caution": "Some of these results are doubtful; see the notes after them.", "structure": {"cell": {"a": 5.976, "b": 9.617, "c": 16.419}, "sites": [["Hf", "8f", 0.25, 0.25, 0.25], ["Hf", "8g", 0.244, 0, 0], ["Ti", "8i", 0, 0, 0.1604], ["Ti", "16m", 0, 0.2509, 0.0813], ["Sn", "8i", 0, 0, 0.3315]], "relaxed_in": "r²SCAN", "starting_structure": "a calculated one from the Alexandria database"}, "values": {"magnetic_order": "antiferromagnetic", "kind_of_order_is_decided_in_this_method": false, "net_moment_μB_per_formula_unit": 0.0, "site_moments_μB": {"Ti1": [0.41, -0.41], "Ti2": [0.47, -0.47]}, "with_spin_orbit": {"sizes_of_spin_moments_μB": {"Ti": 0.44}}, "without_it_on_the_same_k_points": {"sizes_of_spin_moments_μB": {"Ti": 0.45}}, "list_of_orders": [{"order": "the ground state's order (spins opposed in all of the Ti2–Ti2 pairs at 2.66 Å, none at 4.79 Å and all at 5.52 Å)", "energy_meV_per_magnetic_atom": -1.8}, {"order": "spins opposed in none of the Ti2–Ti2 pairs at 2.66 Å, none at 4.79 Å and all at 5.52 Å (0.3 μB on only 2/3 of the Ti)", "energy_meV_per_magnetic_atom": -0.5}, {"order": "no moments", "energy_meV_per_magnetic_atom": 0}]}, "ground_state": {"method": "r²SCAN", "program": "dft", "energy_above_hull_meV_per_atom": 62}, "notes_on_the_results": {"notes": ["By their coarse meshes of k-points, the list's energies can be several meV off.", "The magnetic order is undecided, since the lowest states are too close to rank with confidence. The values are for one of them. Spins are opposed in all of the Ti2–Ti2 pairs at 2.67 Å and in all of the Ti1–Ti2 pairs at 2.74 Å. The spins form alternating (011) layers, 1.4 to 2.7 Å apart. Only some starts reach its moments, and DFT often gives such a metal moments that the real one lacks, so this one's may not be real.", "This is the lowest state found from 20 collinear starts. The list's distances and energies, per Ti, are from rougher runs with fewer k-points, on the structure relaxed from parallel spins. With the two compared states relaxed and with the full k-points, this state lies 2.6 meV per Ti below the state without moments."]}}